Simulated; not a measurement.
{"defect": "interstitial H", "place": "8.4 Å from the electrode's outer plane at interface 1, in the monoclinic HfO₂", "stack": "monoclinic HfO₂(010) between TiN(001) electrodes with 7.5 more O per nm²", "series": ["Interstitial H, in a stack of monoclinic HfO₂(010) between TiN(001) electrodes with 7.5 more O per nm², by its depth"], "model": "The clean cell has 304 atoms and an area of 107 Å², with sides of 10.6 and 10.7 Å. It repeats the electrode and the oxide with no vacuum, so it's a shorted capacitor with two interfaces, whose outer planes of metal are 21.9 Å apart. The electrode is 5 atomic planes of rock-salt TiN(001). It's strained by +2.5% and −3.0% in the plane, to fit the oxide, which has r²SCAN's lattice. The oxide has 8 O atoms beyond its formula for each interface. From interface 1 to 2, its planes of 8 cations have 16, 16, 16, 16, 16, 16, 16 and 16 O atoms before, between and after them. The learned potential PET-MAD annealed its faces from 2200 K, with springs that kept the electrode whole and the layers from mixing. r²SCAN took the lowest of 3 such stacks, tried 14 local disturbances on it (none of the last round lowered it by over 0.06 eV), and relaxed its atoms and period. It is one model, and a real interface has many structures.", "method": "Plane-wave PAW DFT, with waves that fade out about a cutoff of 510 eV and end at 561, a shifted 2×2×1 k-mesh and 0.2 eV of Gaussian smearing, extrapolated to none. The meta-GGA r²SCAN and the screened hybrid HSE06 each relaxed all the atoms, and the meta-GGA LAK is a single point on r²SCAN's structures. Each functional's last run had a search for lower electronic states, and a free spin unless a note says otherwise. A hybrid gives the oxide the widest gap of these, and is the least suited to the metal. The learned potential PET-MAD relaxed 26 starts at this site. r²SCAN relaxed 3 of the resulting forms, and then the lowest with its ions moved as for a higher and a lower charge. HSE06 began from r²SCAN's lowest, from any near rival of another charge, and with those moves if a level lay near the Fermi level. Before r²SCAN's lowest form was chosen, another learned potential relaxed 64 distortions of the best so far, and r²SCAN relaxed 3 of the new forms that it gave. The lattice is the clean stack's. Every formation energy includes r²SCAN's step to a 4×4×1 mesh, which is −0.04 eV. The oxide's band edges are its bulk's in the same functional, lined up by the potential at its inner atoms. The cell is neutral, so any charge on the defect comes from the electrodes, whose Fermi level sets it. Every value is for this cell's 9.4 × 10¹³ defects per cm², with no correction to a lone defect. Inside the oxide that density favours smaller charges, lowers a positive defect's levels and raises a negative one's. No value has vibrations or temperature.", "known_errors": "Against 10 measured barriers for electrons, in stacks with stoichiometric interfaces, HSE06 was 1.34 eV off on average (42% of their size), mostly too low. That failed our check, as it did no better between like cases than predicting no change. Against 8 measured barriers for electrons, in stacks with oxidised interfaces, HSE06 was 0.80 eV off on average (25% of their size), mostly too low. That failed our check, as it did no better between like cases than predicting no change. A defect's shift of the barrier had the measured sign in 9 of 9 cases in HSE06, as a median over sites, though 7 of those medians were under 0.1 eV. No formation energy or size of a shift was checked. Where this model's barriers differ from a real gate's, a defect inside the oxide can take another charge there, and its energy differs by about its charge times that. In r²SCAN, doubling the cell's area (at one k-point) lowered the formation energies of charged defects inside the oxide by 0.07 to 0.21 eV in HfO₂ (four cases, averaging 3.5% of their mean size) and by 0.4 to 0.5 eV in SiO₂ (three, 23%). It moved two in amorphous Al₂O₃ by −0.1 and +0.7 eV, the second of which had rebuilt the small cell's glass, and two at an interface by up to 0.06 eV. A harder search, from other random starts, agreed within 0.02 eV in 22 of 23 sampled cases, and lowered one O vacancy in a glass by 1.4 eV (23%). Both used only PET-MAD. Further starts from another learned potential lowered 5 of 50 cases by over 0.1 eV, by a median of 0.4 eV (19%) and up to 4.8, and the method says whether this case had those. No search annealed, so a lower form can still be missed, above all in a glass.", "notes": ["Only places within 3 to 4 Å of one void were tried."], "conventions": "A formation energy exchanges atoms with H₂ molecules. Edges and peaks count from the Fermi level, and the near atoms' places from the defect, with z rising through the oxide from interface 1 to 2. The barrier runs from the Fermi level to the oxide's conduction edge, and HSE06's is for its own relaxed stack. The bands' shift fades towards a far electrode because the two are shorted. A peak is one in the density of Kohn–Sham states on the oxide's atoms near the defect, between −5 and +2.8 eV, and isn't a charge transition level. An orbital of both spins that lay wholly on those atoms would count as two states. The defect's charge state counts from the clean site, and is inferred from the count of electrons, the spin and the electrode's gain of Bader electrons, where those agree. Other charge states are given if they were found within 0.7 eV in r²SCAN, or 0.35 in HSE06. The electrode's gain is a tenth to four fifths of the charge, since the oxide's polarisation offsets part of it, and its outer layer can take part.", "formation_energy_eV": {"HSE06": 0.96, "LAK": 1.06, "r²SCAN": 0.89}, "inferred_charge_state": {"HSE06": "+1", "LAK": "+1", "r²SCAN": "+1"}, "electron_barrier_of_the_clean_interface_eV": {"HSE06": 2.16, "LAK": 2.04, "r²SCAN": 1.93}, "agreement_of_the_functionals": {"formation_energy": "the same sign in all, with a spread of 0.17 eV, or 18% of its mean size"}, "relaxed_structure": {"HSE06": {"bonds_angstrom": {"H305": {"O186": 0.98}}, "largest_move_of_a_host_atom_angstrom": {"within 5 Å": 0.24, "beyond": 0.08}, "near_atoms_angstrom": {"H305": [0.0, 0.0, 0.0], "O186": [0.58, -0.25, 0.74], "O161": [-0.32, -0.92, -1.57], "Hf178": [0.71, -2.18, -0.31], "O166": [1.09, 1.65, -1.33], "O197": [-1.92, -0.26, 1.66], "O169": [-1.56, 1.65, -1.23], "Hf201": [-0.25, 0.85, 2.45], "Hf182": [2.5, 0.8, 0.15], "O174": [2.35, -0.95, -1.0], "O196": [1.24, 2.1, 1.32], "Hf153": [-0.11, 0.74, -2.8], "O191": [-1.42, 2.19, 1.26], "Hf181": [-2.88, 0.8, 0.2], "Hf179": [-0.14, 3.06, -0.25], "O190": [-0.59, -2.91, 1.2], "O173": [-2.96, -0.89, -1.0]}}, "r²SCAN": {"bonds_angstrom": {"H305": {"O186": 0.98}}, "largest_move_of_a_host_atom_angstrom": {"within 5 Å": 0.23, "beyond": 0.09}}}, "other_minima_without_the_electronic_search": {"r²SCAN": [{"eV_higher": 0.59, "bonded_to": "one Hf and one O"}, {"eV_higher": 0.64, "bonded_to": "one O"}, {"eV_higher": 1.17, "bonded_to": "three Hf"}]}, "electrons": {"HSE06": {"oxide_edges_nearest_the_defect_in_the_clean_stack_eV": {"valence": -3.52, "conduction": 2.16}, "those_edges_as_the_layer_of_defects_shifts_them_eV": {"valence": -3.83, "conduction": 1.85}, "peaks_that_it_adds_in_that_gap": "none found", "bader_electrons_gained_by_the_electrode": 0.4, "bader_charges": {"H305": 0.6, "O186": -1.34}, "their_changes_from_the_clean_stack": {"O186": 0.03}, "spin_on_the_near_atoms_muB": 0.0, "shift_of_the_oxide's_bands_eV_by_distance_from_that_interface": {"4 Å": -0.17, "8 Å": -0.3, "12 Å": -0.32, "15 Å": -0.21, "18 Å": -0.13}}, "LAK": {"oxide_edges_nearest_the_defect_in_the_clean_stack_eV": {"valence": -2.76, "conduction": 2.04}, "those_edges_as_the_layer_of_defects_shifts_them_eV": {"valence": -3.08, "conduction": 1.73}, "peaks_that_it_adds_in_that_gap": "none found", "bader_electrons_gained_by_the_electrode": 0.38, "bader_charges": {"H305": 0.59, "O186": -1.33}, "their_changes_from_the_clean_stack": {"O186": 0.04}, "spin_on_the_near_atoms_muB": 0.0, "shift_of_the_oxide's_bands_eV_by_distance_from_that_interface": {"4 Å": -0.16, "8 Å": -0.3, "12 Å": -0.31, "15 Å": -0.21, "18 Å": -0.12}}, "r²SCAN": {"oxide_edges_nearest_the_defect_in_the_clean_stack_eV": {"valence": -2.65, "conduction": 1.93}, "those_edges_as_the_layer_of_defects_shifts_them_eV": {"valence": -2.95, "conduction": 1.63}, "peaks_that_it_adds_in_that_gap": "none found", "bader_electrons_gained_by_the_electrode": 0.36, "bader_charges": {"H305": 0.59, "O186": -1.32}, "their_changes_from_the_clean_stack": {"O186": 0.02}, "spin_on_the_near_atoms_muB": 0.0, "shift_of_the_oxide's_bands_eV_by_distance_from_that_interface": {"4 Å": -0.16, "8 Å": -0.29, "12 Å": -0.3, "15 Å": -0.21, "18 Å": -0.11}}}, "run_times": ["search of the defect's forms with the learned potential PET-MAD (305 atoms): 377 s on 16 vCPUs (AMD EPYC).", "relaxation with r²SCAN (304 atoms): 142 s on 16 vCPUs (AMD EPYC).", "single point with r²SCAN, 4 runs (304 to 305 atoms): 328 to 1,074 s each on 32 vCPUs (AMD EPYC, Intel Xeon).", "relaxation with r²SCAN, 8 runs (305 atoms): 446 to 1,389 s each on 32 vCPUs (AMD EPYC 9755, Intel Xeon).", "relaxations with a learned potential, and not DFT (305 atoms): 15 s on one shared H100.", "single point with HSE06, 2 runs (304 atoms): 528 to 545 s each on one H200.", "relaxation with HSE06 (304 atoms): 57 s on one H200.", "relaxation with HSE06 (305 atoms): 2,880 s on 60 vCPUs (AMD EPYC).", "single point with HSE06 (305 atoms): 471 s on one H100.", "single point with LAK, 2 runs (304 to 305 atoms): 719 to 1,790 s each on 32 vCPUs (AMD EPYC, AMD EPYC 9755)."]}